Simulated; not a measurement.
{"material": "amorphous Al₀.₈Ta₀.₂O₁.₇ on 4H-SiC", "family": "amorphous insulators on GaN and silicon carbide", "design": {"channel": "4H-SiC", "host": "Al", "guest": "Ta", "share": 0.2, "nitrogen": 0}, "what": "one cell of amorphous Al₀.₈Ta₀.₂O₁.₇", "formula": "Al35Ta9O75", "method": "Quenched from the melt with the learned potential PET-MAD, which also gave the vibrations, and relaxed with its cell in r²SCAN (our DFT code). The gap with vibrations is from one snapshot, so its difference from the gap at rest is noisy. A gap is at Γ. It passes over one filled level for every 20 anions, and up to as many empty ones that are spread over fewer than ten atoms. The number of empty levels that are passed over is 2 in r²SCAN, 3 in HSE06, and in dielectric-dependent PBE0 3 at rest and 1 in the snapshot. So those four gaps may not all end on the same level. With 1 empty level passed over in each, and the same filled ones, the gaps would be 4.02, 5.15, 6.76 and 6.84 eV. Our DFT code is version 0.2.0, and VASP is version 6.6.1, in our patched build r10. PET-MAD gives forces in two ways, as the gradient of its energy and by a quicker direct prediction, which needn't agree with it. This cell was quenched with the gradient, and the glasses in the method's own check against measurements with the direct forces. The optical permittivity is from r²SCAN in VASP.", "check_against_measurements": {"summary": "Barriers for holes were compared with 18 photoemission values from three groups, mostly of simple oxides on GaN. A change of insulator within one group's values was 0.63 eV off, against 1.03 eV for predicting no change, but among the metal oxides alone it was hardly better than predicting no change. Barriers for electrons failed the same check (1.6 eV off, no better than no change), and oxynitrides, the interface's own dipole and the other properties are unchecked.", "properties": {"barrier for holes": {"bar": "missed, with an error in a change of 0.63 eV, where 0.5 was allowed and predicting no change gives 1.03", "least_change_taken_as_resolved": "0.65 eV"}}, "failed": {"barrier for electrons": "an error in a change of 1.63 eV, against a bar of 0.50 and 1.60 for predicting no change"}}, "known_limit": "Against 12 measured cases on GaN and SiC, ten of this method's conduction edges were within about 0.8 eV, as often high as low. MgO's was about 3 eV too low, and that of an oxide of Al and Ti 1.5 eV too high. So a change in the barrier for electrons between insulators was no better than predicting none.", "caveats": ["By our own rule, a cell is partly crystallised if its cations' strongest Bragg peak is over half a perfect crystal's. Glassy ones have 0.15 to 0.4 of it, and some lie between.", "The hybrid's gaps of these glasses can miss those of real films by about 2 eV either way. Silica's is 9.9 eV against a measured 8.9 (Afanas'ev and Stesmans, 2000), and MgO's barriers on GaN are 2.3 eV for holes and 0.1 for electrons, against a measured 1.2 and 2.8 (Supardan and colleagues, 2019)."], "quench_ps": 14.1, "partly_crystallised": false, "density_g_cm3": 4.179, "optical_permittivity_zz": 2.975, "gap_ev": {"r2scan": 4.154, "hse06": 5.563, "dielectric_dependent_pbe0": 7.183, "dielectric_dependent_pbe0_with_vibrations": 6.843}, "cations": {"Al": {"anions_around": 4.371, "median_bond_angstrom": 1.791}, "Ta": {"anions_around": 5.778, "median_bond_angstrom": 1.96}}, "largest_force_left_ev_angstrom": 0.031, "structure_from_learned_potential": {"lattice_angstrom": [[11.459, 0.0, 0.0], [0.0, 11.459, 0.0], [0.0, 0.0, 11.459]], "sites_fractional": [["O", 0.1064, 0.9038, 0.5624], ["O", 0.8663, 0.8404, 0.6984], ["O", 0.7149, 0.7497, 0.8744], ["O", 0.2942, 0.9016, 0.406], ["Al", 0.1577, 0.1914, 0.2419], ["Al", 0.539, 0.9621, 0.6233], ["Al", 0.4618, 0.2217, 0.723], ["Al", 0.0537, 0.3581, 0.4125], ["O", 0.265, 0.2902, 0.2114], ["O", 0.0391, 0.8107, 0.8698], ["O", 0.8683, 0.6491, 0.2441], ["Al", 0.9479, 0.3284, 0.771], ["Ta", 0.8737, 0.8257, 0.872], ["O", 0.3124, 0.2149, 0.7734], ["Al", 0.7034, 0.3167, 0.8159], ["Al", 0.8013, 0.7446, 0.1428], ["Al", 0.5558, 0.174, 0.4694], ["O", 0.2605, 0.6663, 0.543], ["O", 0.4408, 0.7294, 0.8247], ["Al", 0.3193, 0.9403, 0.254], ["O", 0.4959, 0.2319, 0.1241], ["Al", 0.0784, 0.2316, 0.9299], ["O", 0.2562, 0.5117, 0.116], ["Al", 0.5845, 0.5863, 0.0913], ["O", 0.6367, 0.5173, 0.2318], ["O", 0.4268, 0.3144, 0.5876], ["Al", 0.2242, 0.4917, 0.968], ["O", 0.211, 0.3457, 0.4235], ["O", 0.715, 0.2224, 0.9335], ["O", 0.5147, 0.1122, 0.613], ["O", 0.2403, 0.9959, 0.729], ["O", 0.0831, 0.452, 0.2753], ["O", 0.0655, 0.1632, 0.1139], ["Al", 0.2715, 0.0768, 0.8532], ["O", 0.5007, 0.5374, 0.675], ["O", 0.2164, 0.0495, 0.2261], ["O", 0.1066, 0.592, 0.9249], ["O", 0.5227, 0.8149, 0.0055], ["O", 0.8271, 0.9744, 0.921], ["Al", 0.7897, 0.5044, 0.2387], ["Al", 0.3097, 0.6523, 0.1567], ["Al", 0.7413, 0.5888, 0.9132], ["O", 0.5739, 0.5658, 0.9341], ["Ta", 0.7788, 0.01, 0.4156], ["O", 0.0282, 0.2285, 0.3191], ["O", 0.061, 0.7291, 0.4138], ["O", 0.6455, 0.7096, 0.6121], ["O", 0.2553, 0.5984, 0.3156], ["Al", 0.8177, 0.319, 0.0183], ["O", 0.8722, 0.4922, 0.3743], ["Al", 0.5422, 0.6244, 0.5537], ["Al", 0.9342, 0.1576, 0.2095], ["Ta", 0.4646, 0.108, 0.0221], ["O", 0.9134, 0.7869, 0.0455], ["O", 0.0807, 0.2579, 0.7641], ["O", 0.7608, 0.4336, 0.9001], ["O", 0.4679, 0.6837, 0.4167], ["O", 0.3421, 0.4946, 0.8746], ["Al", 0.459, 0.5697, 0.8212], ["Al", 0.3236, 0.2641, 0.4862], ["O", 0.1331, 0.9005, 0.0706], ["Ta", 0.0902, 0.7538, 0.0236], ["O", 0.4469, 0.9749, 0.172], ["Al", 0.5753, 0.804, 0.8555], ["O", 0.0586, 0.5133, 0.4836], ["O", 0.8327, 0.1738, 0.099], ["O", 0.3009, 0.1291, 0.0267], ["O", 0.4631, 0.6269, 0.1745], ["O", 0.8358, 0.4021, 0.1422], ["Al", 0.2167, 0.3378, 0.7764], ["O", 0.6134, 0.9045, 0.7463], ["O", 0.4934, 0.1521, 0.8712], ["O", 0.4063, 0.8985, 0.5925], ["Al", 0.4171, 0.2828, 0.2429], ["Al", 0.3755, 0.8114, 0.9432], ["O", 0.4333, 0.2128, 0.3802], ["O", 0.5597, 0.4986, 0.4642], ["Al", 0.7544, 0.0885, 0.9967], ["O", 0.1277, 0.0863, 0.9167], ["O", 0.9308, 0.3307, 0.5183], ["O", 0.201, 0.4541, 0.6835], ["O", 0.4086, 0.4297, 0.2879], ["O", 0.0806, 0.6725, 0.1721], ["Al", 0.5768, 0.9008, 0.1243], ["Al", 0.5105, 0.5402, 0.3206], ["O", 0.6656, 0.932, 0.536], ["Ta", 0.2591, 0.9756, 0.574], ["Al", 0.1577, 0.5647, 0.5962], ["Al", 0.167, 0.05, 0.0656], ["Al", 0.5684, 0.402, 0.5945], ["O", 0.2709, 0.7259, 0.0164], ["O", 0.8748, 0.6596, 0.5487], ["O", 0.6553, 0.28, 0.5165], ["Ta", 0.3108, 0.7299, 0.4051], ["Al", 0.0145, 0.5968, 0.7979], ["O", 0.7334, 0.4588, 0.6058], ["O", 0.3645, 0.9603, 0.9183], ["Al", 0.7197, 0.8326, 0.6403], ["O", 0.3052, 0.7883, 0.2334], ["O", 0.1798, 0.3488, 0.9338], ["O", 0.8746, 0.0402, 0.2861], ["O", 0.6375, 0.0839, 0.3757], ["O", 0.8827, 0.641, 0.8598], ["Al", 0.2467, 0.4416, 0.2628], ["Ta", 0.8771, 0.499, 0.5531], ["O", 0.6948, 0.838, 0.1925], ["O", 0.733, 0.6282, 0.0668], ["O", 0.0666, 0.6724, 0.6707], ["Ta", 0.9851, 0.7938, 0.5542], ["O", 0.8161, 0.2677, 0.718], ["O", 0.576, 0.3273, 0.7394], ["Al", 0.8007, 0.2543, 0.5642], ["Ta", 0.0184, 0.602, 0.3142], ["O", 0.9421, 0.3009, 0.9265], ["O", 0.8351, 0.113, 0.5209], ["O", 0.8729, 0.8735, 0.4679], ["O", 0.2611, 0.1271, 0.5202], ["O", 0.9552, 0.4737, 0.7143], ["O", 0.6217, 0.0258, 0.0435]]}, "structure_after_r2scan": {"lattice_angstrom": [[11.409, 0.017, 0.115], [0.017, 11.707, 0.202], [0.115, 0.202, 11.229]], "sites_fractional": [["O", 0.1013, 0.8965, 0.5439], ["O", 0.8628, 0.8346, 0.6969], ["O", 0.7109, 0.7564, 0.8923], ["O", 0.3053, 0.8911, 0.4091], ["Al", 0.1686, 0.1828, 0.2541], ["Al", 0.5356, 0.9713, 0.6208], ["Al", 0.4665, 0.2175, 0.7249], ["Al", 0.0572, 0.3576, 0.4179], ["O", 0.2699, 0.2873, 0.2181], ["O", 0.0357, 0.8072, 0.8653], ["O", 0.862, 0.6399, 0.2469], ["Al", 0.9513, 0.3293, 0.7792], ["Ta", 0.8669, 0.8281, 0.871], ["O", 0.3133, 0.2086, 0.77], ["Al", 0.7024, 0.3192, 0.8237], ["Al", 0.7958, 0.7313, 0.1393], ["Al", 0.5712, 0.1888, 0.4683], ["O", 0.2602, 0.6624, 0.5473], ["O", 0.4481, 0.7308, 0.8171], ["Al", 0.3214, 0.9335, 0.2541], ["O", 0.4997, 0.2463, 0.1142], ["Al", 0.083, 0.236, 0.9485], ["O", 0.2546, 0.5119, 0.1178], ["Al", 0.5855, 0.5765, 0.0922], ["O", 0.6323, 0.5056, 0.2324], ["O", 0.4314, 0.3145, 0.5871], ["Al", 0.222, 0.4923, 0.968], ["O", 0.2165, 0.357, 0.4277], ["O", 0.7155, 0.2225, 0.9443], ["O", 0.5272, 0.12, 0.6113], ["O", 0.1812, 0.0357, 0.6946], ["O", 0.0796, 0.4513, 0.2774], ["O", 0.078, 0.1687, 0.1195], ["Al", 0.2475, 0.0699, 0.8263], ["O", 0.5046, 0.5381, 0.6758], ["O", 0.2138, 0.0395, 0.234], ["O", 0.1017, 0.5891, 0.9275], ["O", 0.505, 0.8476, 0.9869], ["O", 0.8286, 0.9764, 0.9184], ["Al", 0.7866, 0.4955, 0.2425], ["Al", 0.3081, 0.651, 0.1528], ["Al", 0.7413, 0.5845, 0.9133], ["O", 0.5773, 0.5676, 0.9327], ["Ta", 0.7835, 0.0187, 0.4198], ["O", 0.037, 0.228, 0.3282], ["O", 0.0552, 0.7269, 0.4087], ["O", 0.6477, 0.7153, 0.5966], ["O", 0.2542, 0.5966, 0.3157], ["Al", 0.8177, 0.3151, 0.0277], ["O", 0.8665, 0.4854, 0.3817], ["Al", 0.5493, 0.6224, 0.55], ["Al", 0.9441, 0.1621, 0.2162], ["Ta", 0.4774, 0.1144, 0.03], ["O", 0.9098, 0.7809, 0.0449], ["O", 0.0826, 0.2589, 0.7705], ["O", 0.7599, 0.4309, 0.9077], ["O", 0.4673, 0.6772, 0.4135], ["O", 0.3448, 0.5081, 0.8807], ["Al", 0.4627, 0.5758, 0.8212], ["Al", 0.332, 0.2699, 0.4802], ["O", 0.1251, 0.8998, 0.0724], ["Ta", 0.0895, 0.7571, 0.0213], ["O", 0.4533, 0.974, 0.1805], ["Al", 0.5767, 0.8109, 0.8487], ["O", 0.0577, 0.5128, 0.4862], ["O", 0.8439, 0.1667, 0.1025], ["O", 0.3168, 0.1004, 0.0364], ["O", 0.4633, 0.6264, 0.1699], ["O", 0.8337, 0.3857, 0.1583], ["Al", 0.2179, 0.3318, 0.7762], ["O", 0.6199, 0.9032, 0.7316], ["O", 0.4997, 0.1388, 0.8689], ["O", 0.3885, 0.9341, 0.6143], ["Al", 0.4234, 0.2924, 0.2386], ["Al", 0.3633, 0.8146, 0.9209], ["O", 0.4502, 0.225, 0.3776], ["O", 0.5645, 0.498, 0.4646], ["Al", 0.7632, 0.0878, 0.0009], ["O", 0.129, 0.0946, 0.9252], ["O", 0.9363, 0.3297, 0.5283], ["O", 0.2061, 0.4521, 0.6866], ["O", 0.4069, 0.4322, 0.2882], ["O", 0.0777, 0.6692, 0.1719], ["Al", 0.5729, 0.8974, 0.118], ["Al", 0.5075, 0.5391, 0.3219], ["O", 0.6475, 0.9384, 0.5139], ["Ta", 0.2452, 0.9889, 0.5572], ["Al", 0.1565, 0.5605, 0.5983], ["Al", 0.1713, 0.0441, 0.07], ["Al", 0.5714, 0.4044, 0.6004], ["O", 0.2675, 0.7267, 0.0107], ["O", 0.8757, 0.6529, 0.5451], ["O", 0.6688, 0.2883, 0.523], ["Ta", 0.3094, 0.7232, 0.4029], ["Al", 0.0095, 0.5961, 0.8026], ["O", 0.7294, 0.4659, 0.6218], ["O", 0.3124, 0.9421, 0.8711], ["Al", 0.7258, 0.8367, 0.6081], ["O", 0.303, 0.7862, 0.2286], ["O", 0.1887, 0.3482, 0.9372], ["O", 0.8941, 0.0398, 0.296], ["O", 0.6616, 0.1129, 0.3687], ["O", 0.8748, 0.6429, 0.8536], ["Al", 0.2449, 0.4402, 0.2676], ["Ta", 0.8742, 0.496, 0.5598], ["O", 0.6824, 0.8178, 0.1807], ["O", 0.7376, 0.611, 0.0699], ["O", 0.0638, 0.6706, 0.6696], ["Ta", 0.984, 0.786, 0.5541], ["O", 0.8195, 0.2702, 0.7284], ["O", 0.5741, 0.3257, 0.7473], ["Al", 0.8098, 0.2479, 0.5737], ["Ta", 0.0132, 0.5978, 0.316], ["O", 0.9474, 0.3068, 0.9382], ["O", 0.8379, 0.1072, 0.5371], ["O", 0.8501, 0.8663, 0.4829], ["O", 0.262, 0.1321, 0.4797], ["O", 0.9578, 0.4732, 0.7209], ["O", 0.6302, 0.0284, 0.0557]]}, "run_times": ["r²SCAN and HSE06 on the channel's crystal in our DFT code (8 atoms): 8 s on 16 vCPUs (Intel Xeon).", "melt and quench of the insulator on the channel with PET-MAD, 10 runs (288 atoms): 744 to 1,725 s each on 16 vCPUs (AMD EPYC, Intel Xeon).", "r²SCAN relaxation of the stack in our DFT code, 10 runs (384 atoms): 143 to 605 s each on 16 vCPUs (AMD EPYC, Intel Xeon).", "melt, quench and vibrations of the glass with PET-MAD, on its energy's gradient, 6 runs (119 atoms): 4,141 to 4,448 s each on 4 vCPUs (AMD EPYC).", "r²SCAN relaxation of the glass in our DFT code, 6 runs (119 atoms): 109 to 292 s each on 16 vCPUs (AMD EPYC).", "levels of the glass in our DFT code, once with HSE06 and twice with dielectric-dependent PBE0, 6 runs (119 atoms): 168 to 453 s each on 16 vCPUs (AMD EPYC, Intel Xeon)."]}